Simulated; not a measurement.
{"formula": "ZrS2", "space_group": "P-3m1", "property": "relaxed structure and ground state", "method": {"name": "r²SCAN+D4", "program": "dft", "in_general": "The crystal is relaxed with density functional theory in a plane-wave PAW code, using r²SCAN+D4, with spin. That is r²SCAN, a meta-GGA functional, with the D4 correction for dispersion forces. DFT starts from a learned potential's guess (PET-MAD or PET-OMat) where that lies near the starting structure, and from the starting structure too where the guess goes far. A few collinear magnetic orders are tried wherever a moment survives, and the relaxation keeps the starting symmetry unless such an order lowers it. All this is at 0 K, for perfectly ordered crystals, without zero-point energy, spin–orbit coupling or a Hubbard U. D4 adds an attraction between pairs of atoms, whose strength goes by their elements, their numbers of neighbours and their estimated charges, and a term for triples. For many elements the pairs' strength can change abruptly with the number of neighbours, which put steps of up to 40 meV per atom in the energies of their measured crystals as we scaled the cells. Such steps turned up with Be, Na, Mg, K, Ca, Cr, Mn, Fe, Co, Ni, Rb, Sr, Tc, Ru, Pd, In, Sn, Cs, Ba, Eu, Re, Os, Tl and Pb, though seldom with some of them. Smaller ones, of up to about 7 meV per atom, also turned up with some of the other elements, most often Mo and W."}, "structure": {"cell": {"a": 3.68, "c": 5.934}, "sites": [["Zr", "1a", 0, 0, 0], ["S", "2d", "1/3", "2/3", 0.2424]], "relaxed_in": "r²SCAN+D4", "starting_structure": "a calculated one from the Materials Project", "before_relaxation": {"space_group": "P-3m1", "cell": {"a": 3.691, "c": 6.041}, "sites": [["Zr", "1a", 0, 0, 0], ["S", "2d", "1/3", "2/3", 0.2379]]}}, "values": {"volume_Å3_per_atom": 23.2, "density_g_per_cm3": 3.71, "formation_energy_eV_per_atom": -1.804, "band_gap_eV": 1.25, "least_direct_gap_eV": 1.87, "magnetic_order": "none"}, "notes_on_the_results": {"notes": ["Relaxed ZrS₂: space group P-3m1, 3 atoms in the primitive cell, 23.20 Å³ per atom, 3.71 g/cm³", "Neighbours: Zr has 6 S at 2.57 Å [ZrS₆ octahedron]. S has 3 Zr at 2.57 Å. The shortest Zr–Zr distance is 3.68 Å.", "The strongest bonds, judged by their lengths, form layers, and the shortest contact between those is S–S at 3.72 Å.", "Formation energy: −1.804 eV per atom, from ω-Zr (space group P6/mmm; r²SCAN+D4 puts this form 13 meV per atom lower than hcp Zr) and orthorhombic S₈ (space group Fddd).", "Magnetism: no moments survive from a start with parallel spins.", "Band gap (r²SCAN+D4): 1.25 eV, indirect, from a point near k = (0.08, 0.04, 0) to L. The least direct gap is 1.87 eV, at Γ. Here k is in the reciprocal axes of the conventional cell."]}, "run_times": {"this_calculation": ["r²SCAN+D4 single point (3 atoms, 144 k-points, spin-polarised): 5 s on 4 vCPUs (Intel Xeon).", "r²SCAN+D4 relaxation, 2 runs (3 atoms): 12 s (144 k-points, 9 steps) and 14 s (700 k-points, 5 steps) on 4 vCPUs (Intel Xeon).", "r²SCAN+D4 single point with band energies, 3 runs (3 atoms, 144 k-points): from 2 s (bands at 41 k-points) to 4 s (bands at 127 k-points) on 4 vCPUs, summing to 9 s.", "Together these used 2.7 vCPU-minutes."]}}